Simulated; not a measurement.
{"formula": "Ca2MgPd3Al4", "space_group": "P-4m2", "property": "electric field gradients and quadrupole couplings", "method": {"name": "r²SCAN", "program": "our DFT code", "known_error": "In our tests on 74 crystals, 83 quadrupole couplings of various elements lay typically 10% from the measured ones, and within 25% four times in five, though small ones can be far off."}, "notes": ["The gradients are for atoms at rest. Vzz is the tensor's principal value of largest size. A coupling is the size of eQVzz/h, for the isotope's tabulated quadrupole moment Q (Stone, IAEA, INDC(NDS)-0833, 2021). A site's number counts its element's sites in the structure's order."], "caution": "Some of these results are doubtful; see the notes after them.", "structure": {"cell": {"a": 4.164, "c": 11.315}, "sites": [["Ca", "2g", 0, 0.5, 0.2617], ["Mg", "1a", 0, 0, 0], ["Pd", "1b", 0.5, 0.5, 0], ["Pd", "2g", 0, 0.5, 0.6274], ["Al", "1c", 0.5, 0.5, 0.5], ["Al", "1d", 0, 0, 0.5], ["Al", "2g", 0, 0.5, 0.8498]], "relaxed_in": "r²SCAN", "starting_structure": "a calculated one from the Alexandria database"}, "values": {"sites": {"Ca": {"Vzz_1e21_V_per_m2": 1.7, "asymmetry": 0.3, "isotope": "43Ca", "quadrupole_coupling_size_MHz": 1.67, "highest_NQR_line_MHz": 0.356}, "Mg": {"Vzz_1e21_V_per_m2": -0.17, "asymmetry": 0.0, "isotope": "25Mg", "quadrupole_coupling_size_MHz": 0.841, "highest_NQR_line_MHz": 0.252}, "Pd1": {"Vzz_1e21_V_per_m2": -3.85, "asymmetry": 0.0, "isotope": "105Pd", "quadrupole_coupling_size_MHz": 61.5, "highest_NQR_line_MHz": 18.4}, "Pd2": {"Vzz_1e21_V_per_m2": -2.81, "asymmetry": 0.07, "isotope": "105Pd", "quadrupole_coupling_size_MHz": 44.9, "highest_NQR_line_MHz": 13.4}, "Al1": {"Vzz_1e21_V_per_m2": -0.45, "asymmetry": 0.0, "Vzz_axis": "along c", "isotope": "27Al", "quadrupole_coupling_size_MHz": 1.58, "highest_NQR_line_MHz": 0.475}, "Al2": {"Vzz_1e21_V_per_m2": -0.23, "asymmetry": 0.0, "Vzz_axis": "along c", "isotope": "27Al", "quadrupole_coupling_size_MHz": 0.833, "highest_NQR_line_MHz": 0.25}, "Al3": {"Vzz_1e21_V_per_m2": -1.83, "asymmetry": 0.34, "Vzz_axis": "along c (towards a neighbouring Pd)", "isotope": "27Al", "quadrupole_coupling_size_MHz": 6.47, "highest_NQR_line_MHz": 1.9}}}, "ground_state": {"method": "r²SCAN", "program": "our DFT code", "energy_above_hull_meV_per_atom": 107, "magnetic_order": "none"}, "notes_on_the_results": {"notes": ["At Al2, a coarser mesh of k-points changes the gradient by 15%.", "By Löwdin's projections, Al1's p orbital along the axis of Vzz holds 0.82 electrons, and the two across it 0.71 each on average; Al2's p orbital along the axis of Vzz holds 0.79 electrons, and the two across it 0.71 each on average; Al3's p orbital along the axis of Vzz holds 0.90 electrons, and the two across it 0.85 each on average. These counts move charge from anions to cations, so they compare only between sites with like neighbours, and to about 0.03 electron. In our tests an imbalance of under 0.2 electron followed the gradient poorly.", "The gradient at Pd1 and Pd2 is what is left of large parts that cancel. In our repeats of gradients over 0.3 × 10²¹ V/m² that passed our other checks, our DFT code's and VASP's sizes differed by over a quarter at 3 of 36 sites of Pd and 12 of 55 of Pt.", "At Ca, Mg, Pd1 and Pd2, a coarser mesh of k-points may change the gradient by up to a quarter, or by 0.04 × 10²¹ V/m² where it is small."]}, "run_times": {"this_property": ["Our DFT code, r²SCAN single point with electric field gradients (10 atoms, 1,960 k-points): 15 s on 16 vCPUs (AMD EPYC).", "Our DFT code, r²SCAN single point with electric field gradients (10 atoms, 968 k-points): 30 s on 4 vCPUs (AMD EPYC).", "Our DFT code, r²SCAN single point (10 atoms, 432 k-points): 24 s on 4 vCPUs (AMD EPYC).", "Together these used 7.6 vCPU-minutes."]}}